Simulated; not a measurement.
{"series": "the step X–H → bare X + H in a nearby bond (X is the site's own atom), at the dangling bonds in a stack of HfO₂/SiO₂ on Si₀.₇₅Ge₀.₂₅(001)", "what_changes": "the site", "about": "These values are gathered from the members' own records, and the series may have further members that aren't given here. A pair of members is compared in the methods that have both. The methods disagree on it if two put it in opposite orders, each by more than any stated margin, and it's otherwise too close to tell if one is within that margin. Signs are counted likewise. A percentage is null where the mean size is within the margin. Agreement between methods doesn't show that they're right.", "quantities": [{"quantity": "the barrier from the start, in eV", "methods_and_checks": ["Plane-wave PAW DFT, with waves that fade out about a cutoff of 510 eV and end at 561, the one k-point (¼, ¼, ¼) and 0.01 eV of Gaussian smearing. A learned potential proposed each route, and r²SCAN and HSE06 each relaxed its ends and its elastic band, unless a member's note says otherwise. The other hybrids are single points on HSE06's path, and the other functionals on r²SCAN's. Each member has its own lowest route, so the partner atoms can differ, as well as what the series changes. A route has a start and an end. Each is this route's own local minimum, with the reactants or the products side by side, and their lowest form can lie well under it. Against 10 measured activation energies of H₂'s reaction with dangling bonds and of the H's loss, with zero-point terms, HSE06 was 0.35 eV off on average (16% of their size). That missed our marks, but beat predicting no change between like cases. The others' mean misses were: HISS 0.36 eV (17%), r²SCAN 0.39 eV (18%). At the Si and Ge of a channel, its barriers counted from H₂ in the gas were on average 0.33 eV too low (21%), and its energies to free an H atom 0.48 eV too high (18%). Some of the measured barriers count from H₂ dissolved in the oxide, which could move that first error by 0.1 eV (6%) either way. Those are all in Si, SiGe, SiC or SiO₂, and no other material's, passivant's or step's energy was checked."], "members": [{"member": "a dangling bond on Si, backed by one Ge, one O and one Si, at H102, 0.6 Å into the Si₀.₇₅Ge₀.₂₅ from interface 1, the upper (001) face of Si₀.₇₅Ge₀.₂₅ under SiO₂", "HSE06": 3.2, "HISS": 3.48, "r²SCAN": 3.12, "RPBE": 2.94}, {"member": "a dangling bond on Si, backed by two Ge and one O, at H114, 0.4 Å into the Si₀.₇₅Ge₀.₂₅ from interface 4, the lower (001) face of Si₀.₇₅Ge₀.₂₅ under SiO₂", "note": "In HSE06 and r²SCAN H290 ends on Si1 alone, and not midway in a bond.", "HSE06": 2.89, "HISS": 3.19, "r²SCAN": 2.83, "RPBE": 2.58}, {"member": "a dangling bond on Si, backed by two Ge and one Si, at H116, 0.6 Å into the Si₀.₇₅Ge₀.₂₅ from interface 4, the lower (001) face of Si₀.₇₅Ge₀.₂₅ under SiO₂", "HSE06": 2.56, "HISS": 2.85, "r²SCAN": 2.52, "RPBE": 2.29}, {"member": "a dangling bond on Si, backed by two Si and one Ge, at H104, 0.4 Å into the Si₀.₇₅Ge₀.₂₅ from interface 1, the upper (001) face of Si₀.₇₅Ge₀.₂₅ under SiO₂", "note": "In r²SCAN another route's end, with the products placed otherwise, lies 0.47 eV under this one's, so the barrier from there is that much higher.", "HSE06": 2.54, "HISS": 2.83, "r²SCAN": 2.44, "RPBE": 2.28}], "agreement": {"margin": 0.05, "all methods": {"on_each_member's_sign": {"agree": 4, "disagree": 0}, "on_each_pair's_order": {"agree": 5, "disagree": 0, "too_close_to_tell": 1}}, "HISS against HSE06": {"on_each_member's_sign": {"agree": 4, "disagree": 0}, "on_each_pair's_order": {"agree": 5, "disagree": 0, "too_close_to_tell": 1}, "mean_difference": 0.29, "mean_absolute_difference_as_percent_of_the_mean_size": 10.4, "mean_absolute_difference_in_changes_between_members_as_percent_of_their_mean_size": 2.6}, "r²SCAN against HSE06": {"on_each_member's_sign": {"agree": 4, "disagree": 0}, "on_each_pair's_order": {"agree": 5, "disagree": 0, "too_close_to_tell": 1}, "mean_difference": -0.07, "mean_absolute_difference_as_percent_of_the_mean_size": 2.5, "mean_absolute_difference_in_changes_between_members_as_percent_of_their_mean_size": 8.7}, "RPBE against HSE06": {"on_each_member's_sign": {"agree": 4, "disagree": 0}, "on_each_pair's_order": {"agree": 5, "disagree": 0, "too_close_to_tell": 1}, "mean_difference": -0.275, "mean_absolute_difference_as_percent_of_the_mean_size": 9.8, "mean_absolute_difference_in_changes_between_members_as_percent_of_their_mean_size": 6.9}}}, {"quantity": "the reverse barrier, in eV", "methods_and_checks": ["Plane-wave PAW DFT, with waves that fade out about a cutoff of 510 eV and end at 561, the one k-point (¼, ¼, ¼) and 0.01 eV of Gaussian smearing. A learned potential proposed each route, and r²SCAN and HSE06 each relaxed its ends and its elastic band, unless a member's note says otherwise. The other hybrids are single points on HSE06's path, and the other functionals on r²SCAN's. Each member has its own lowest route, so the partner atoms can differ, as well as what the series changes. A route has a start and an end. Each is this route's own local minimum, with the reactants or the products side by side, and their lowest form can lie well under it. Against 10 measured activation energies of H₂'s reaction with dangling bonds and of the H's loss, with zero-point terms, HSE06 was 0.35 eV off on average (16% of their size). That missed our marks, but beat predicting no change between like cases. The others' mean misses were: HISS 0.36 eV (17%), r²SCAN 0.39 eV (18%). At the Si and Ge of a channel, its barriers counted from H₂ in the gas were on average 0.33 eV too low (21%), and its energies to free an H atom 0.48 eV too high (18%). Some of the measured barriers count from H₂ dissolved in the oxide, which could move that first error by 0.1 eV (6%) either way. Those are all in Si, SiGe, SiC or SiO₂, and no other material's, passivant's or step's energy was checked."], "members": [{"member": "a dangling bond on Si, backed by one Ge, one O and one Si, at H102, 0.6 Å into the Si₀.₇₅Ge₀.₂₅ from interface 1, the upper (001) face of Si₀.₇₅Ge₀.₂₅ under SiO₂", "HSE06": 0.85, "HISS": 0.95, "r²SCAN": 0.83, "RPBE": 0.77}, {"member": "a dangling bond on Si, backed by two Ge and one O, at H114, 0.4 Å into the Si₀.₇₅Ge₀.₂₅ from interface 4, the lower (001) face of Si₀.₇₅Ge₀.₂₅ under SiO₂", "note": "In HSE06 and r²SCAN H290 ends on Si1 alone, and not midway in a bond.", "HSE06": 1.21, "HISS": 1.32, "r²SCAN": 1.24, "RPBE": 1.07}, {"member": "a dangling bond on Si, backed by two Ge and one Si, at H116, 0.6 Å into the Si₀.₇₅Ge₀.₂₅ from interface 4, the lower (001) face of Si₀.₇₅Ge₀.₂₅ under SiO₂", "HSE06": 0.84, "HISS": 0.93, "r²SCAN": 0.83, "RPBE": 0.76}, {"member": "a dangling bond on Si, backed by two Si and one Ge, at H104, 0.4 Å into the Si₀.₇₅Ge₀.₂₅ from interface 1, the upper (001) face of Si₀.₇₅Ge₀.₂₅ under SiO₂", "note": "In r²SCAN another route's end, with the products placed otherwise, lies 0.47 eV under this one's, so the barrier from there is that much higher.", "HSE06": 0.64, "HISS": 0.76, "r²SCAN": 0.61, "RPBE": 0.46}], "agreement": {"margin": 0.05, "all methods": {"on_each_member's_sign": {"agree": 4, "disagree": 0}, "on_each_pair's_order": {"agree": 5, "disagree": 0, "too_close_to_tell": 1}}, "HISS against HSE06": {"on_each_member's_sign": {"agree": 4, "disagree": 0}, "on_each_pair's_order": {"agree": 5, "disagree": 0, "too_close_to_tell": 1}, "mean_difference": 0.105, "mean_absolute_difference_as_percent_of_the_mean_size": 11.9, "mean_absolute_difference_in_changes_between_members_as_percent_of_their_mean_size": 5.8}, "r²SCAN against HSE06": {"on_each_member's_sign": {"agree": 4, "disagree": 0}, "on_each_pair's_order": {"agree": 5, "disagree": 0, "too_close_to_tell": 1}, "mean_difference": -0.0075, "mean_absolute_difference_as_percent_of_the_mean_size": 2.5, "mean_absolute_difference_in_changes_between_members_as_percent_of_their_mean_size": 11.0}, "RPBE against HSE06": {"on_each_member's_sign": {"agree": 4, "disagree": 0}, "on_each_pair's_order": {"agree": 5, "disagree": 0, "too_close_to_tell": 1}, "mean_difference": -0.12, "mean_absolute_difference_as_percent_of_the_mean_size": 13.6, "mean_absolute_difference_in_changes_between_members_as_percent_of_their_mean_size": 20.9}}}, {"quantity": "the reaction energy, in eV", "methods_and_checks": ["Plane-wave PAW DFT, with waves that fade out about a cutoff of 510 eV and end at 561, the one k-point (¼, ¼, ¼) and 0.01 eV of Gaussian smearing. A learned potential proposed each route, and r²SCAN and HSE06 each relaxed its ends and its elastic band, unless a member's note says otherwise. The other hybrids are single points on HSE06's path, and the other functionals on r²SCAN's. Each member has its own lowest route, so the partner atoms can differ, as well as what the series changes. A route has a start and an end. Each is this route's own local minimum, with the reactants or the products side by side, and their lowest form can lie well under it. Against 10 measured activation energies of H₂'s reaction with dangling bonds and of the H's loss, with zero-point terms, HSE06 was 0.35 eV off on average (16% of their size). That missed our marks, but beat predicting no change between like cases. The others' mean misses were: HISS 0.36 eV (17%), r²SCAN 0.39 eV (18%). At the Si and Ge of a channel, its barriers counted from H₂ in the gas were on average 0.33 eV too low (21%), and its energies to free an H atom 0.48 eV too high (18%). Some of the measured barriers count from H₂ dissolved in the oxide, which could move that first error by 0.1 eV (6%) either way. Those are all in Si, SiGe, SiC or SiO₂, and no other material's, passivant's or step's energy was checked."], "members": [{"member": "a dangling bond on Si, backed by one Ge, one O and one Si, at H102, 0.6 Å into the Si₀.₇₅Ge₀.₂₅ from interface 1, the upper (001) face of Si₀.₇₅Ge₀.₂₅ under SiO₂", "HSE06": 2.34, "HISS": 2.53, "r²SCAN": 2.29, "RPBE": 2.18}, {"member": "a dangling bond on Si, backed by two Ge and one O, at H114, 0.4 Å into the Si₀.₇₅Ge₀.₂₅ from interface 4, the lower (001) face of Si₀.₇₅Ge₀.₂₅ under SiO₂", "note": "In HSE06 and r²SCAN H290 ends on Si1 alone, and not midway in a bond.", "HSE06": 1.68, "HISS": 1.87, "r²SCAN": 1.59, "RPBE": 1.51}, {"member": "a dangling bond on Si, backed by two Ge and one Si, at H116, 0.6 Å into the Si₀.₇₅Ge₀.₂₅ from interface 4, the lower (001) face of Si₀.₇₅Ge₀.₂₅ under SiO₂", "HSE06": 1.72, "HISS": 1.92, "r²SCAN": 1.69, "RPBE": 1.54}, {"member": "a dangling bond on Si, backed by two Si and one Ge, at H104, 0.4 Å into the Si₀.₇₅Ge₀.₂₅ from interface 1, the upper (001) face of Si₀.₇₅Ge₀.₂₅ under SiO₂", "note": "In r²SCAN another route's end, with the products placed otherwise, lies 0.47 eV under this one's, so the barrier from there is that much higher.", "HSE06": 1.9, "HISS": 2.06, "r²SCAN": 1.84, "RPBE": 1.82}], "agreement": {"margin": 0.05, "all methods": {"on_each_member's_sign": {"agree": 4, "disagree": 0}, "on_each_pair's_order": {"agree": 5, "disagree": 0, "too_close_to_tell": 1}}, "HISS against HSE06": {"on_each_member's_sign": {"agree": 4, "disagree": 0}, "on_each_pair's_order": {"agree": 5, "disagree": 0, "too_close_to_tell": 1}, "mean_difference": 0.185, "mean_absolute_difference_as_percent_of_the_mean_size": 9.7, "mean_absolute_difference_in_changes_between_members_as_percent_of_their_mean_size": 5.6}, "r²SCAN against HSE06": {"on_each_member's_sign": {"agree": 4, "disagree": 0}, "on_each_pair's_order": {"agree": 5, "disagree": 0, "too_close_to_tell": 1}, "mean_difference": -0.0575, "mean_absolute_difference_as_percent_of_the_mean_size": 3.0, "mean_absolute_difference_in_changes_between_members_as_percent_of_their_mean_size": 8.8}, "RPBE against HSE06": {"on_each_member's_sign": {"agree": 4, "disagree": 0}, "on_each_pair's_order": {"agree": 5, "disagree": 0, "too_close_to_tell": 1}, "mean_difference": -0.147, "mean_absolute_difference_as_percent_of_the_mean_size": 7.7, "mean_absolute_difference_in_changes_between_members_as_percent_of_their_mean_size": 14.4}}}, {"quantity": "the top's height over the separated reactants, with the site neutral, any molecule in the gas and any carrier at the band edge of Si₀.₇₅Ge₀.₂₅, in eV", "methods_and_checks": ["Plane-wave PAW DFT, with waves that fade out about a cutoff of 510 eV and end at 561, the one k-point (¼, ¼, ¼) and 0.01 eV of Gaussian smearing. A learned potential proposed each route, and r²SCAN and HSE06 each relaxed its ends and its elastic band, unless a member's note says otherwise. The other hybrids are single points on HSE06's path, and the other functionals on r²SCAN's. Each member has its own lowest route, so the partner atoms can differ, as well as what the series changes. A route has a start and an end. Each is this route's own local minimum, with the reactants or the products side by side, and their lowest form can lie well under it. Against 10 measured activation energies of H₂'s reaction with dangling bonds and of the H's loss, with zero-point terms, HSE06 was 0.35 eV off on average (16% of their size). That missed our marks, but beat predicting no change between like cases. The others' mean misses were: HISS 0.36 eV (17%), r²SCAN 0.39 eV (18%). At the Si and Ge of a channel, its barriers counted from H₂ in the gas were on average 0.33 eV too low (21%), and its energies to free an H atom 0.48 eV too high (18%). Some of the measured barriers count from H₂ dissolved in the oxide, which could move that first error by 0.1 eV (6%) either way. Those are all in Si, SiGe, SiC or SiO₂, and no other material's, passivant's or step's energy was checked."], "members": [{"member": "a dangling bond on Si, backed by one Ge, one O and one Si, at H102, 0.6 Å into the Si₀.₇₅Ge₀.₂₅ from interface 1, the upper (001) face of Si₀.₇₅Ge₀.₂₅ under SiO₂", "HSE06": 3.2, "HISS": 3.48, "r²SCAN": 3.12, "RPBE": 2.94}, {"member": "a dangling bond on Si, backed by two Ge and one O, at H114, 0.4 Å into the Si₀.₇₅Ge₀.₂₅ from interface 4, the lower (001) face of Si₀.₇₅Ge₀.₂₅ under SiO₂", "note": "In HSE06 and r²SCAN H290 ends on Si1 alone, and not midway in a bond.", "HSE06": 2.89, "HISS": 3.19, "r²SCAN": 2.83, "RPBE": 2.57}, {"member": "a dangling bond on Si, backed by two Ge and one Si, at H116, 0.6 Å into the Si₀.₇₅Ge₀.₂₅ from interface 4, the lower (001) face of Si₀.₇₅Ge₀.₂₅ under SiO₂", "HSE06": 2.56, "HISS": 2.85, "r²SCAN": 2.52, "RPBE": 2.29}, {"member": "a dangling bond on Si, backed by two Si and one Ge, at H104, 0.4 Å into the Si₀.₇₅Ge₀.₂₅ from interface 1, the upper (001) face of Si₀.₇₅Ge₀.₂₅ under SiO₂", "note": "In r²SCAN another route's end, with the products placed otherwise, lies 0.47 eV under this one's, so the barrier from there is that much higher.", "HSE06": 2.54, "HISS": 2.83, "r²SCAN": 2.44, "RPBE": 2.28}], "agreement": {"margin": 0.05, "all methods": {"on_each_member's_sign": {"agree": 4, "disagree": 0}, "on_each_pair's_order": {"agree": 5, "disagree": 0, "too_close_to_tell": 1}}, "HISS against HSE06": {"on_each_member's_sign": {"agree": 4, "disagree": 0}, "on_each_pair's_order": {"agree": 5, "disagree": 0, "too_close_to_tell": 1}, "mean_difference": 0.29, "mean_absolute_difference_as_percent_of_the_mean_size": 10.4, "mean_absolute_difference_in_changes_between_members_as_percent_of_their_mean_size": 2.6}, "r²SCAN against HSE06": {"on_each_member's_sign": {"agree": 4, "disagree": 0}, "on_each_pair's_order": {"agree": 5, "disagree": 0, "too_close_to_tell": 1}, "mean_difference": -0.07, "mean_absolute_difference_as_percent_of_the_mean_size": 2.5, "mean_absolute_difference_in_changes_between_members_as_percent_of_their_mean_size": 8.7}, "RPBE against HSE06": {"on_each_member's_sign": {"agree": 4, "disagree": 0}, "on_each_pair's_order": {"agree": 5, "disagree": 0, "too_close_to_tell": 1}, "mean_difference": -0.278, "mean_absolute_difference_as_percent_of_the_mean_size": 9.9, "mean_absolute_difference_in_changes_between_members_as_percent_of_their_mean_size": 8.2}}}]}